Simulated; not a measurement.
{"formula": "La3Ag2Zn2Si4", "space_group": "Immm", "property": "electric field gradients and quadrupole couplings", "method": {"name": "r²SCAN", "program": "dft", "known_error": "In our tests on 74 crystals, 83 quadrupole couplings of various elements lay typically 10% from the measured ones, and within 25% four times in five, though small ones can be far off."}, "notes": ["The gradients are for atoms at rest. Vzz is the tensor's principal value of largest size. A coupling is the size of eQVzz/h, for the isotope's tabulated quadrupole moment Q (Stone, IAEA, INDC(NDS)-0833, 2021). A site's number counts its element's sites in the structure's order."], "caution": "Some of these results are doubtful; see the notes after them.", "structure": {"cell": {"a": 4.268, "b": 4.345, "c": 25.279}, "sites": [["La", "2a", 0, 0, 0], ["La", "4j", 0.5, 0, 0.351], ["Ag", "4j", 0.5, 0, 0.0962], ["Zn", "4i", 0, 0, 0.2501], ["Si", "4i", 0, 0, 0.4528], ["Si", "4j", 0.5, 0, 0.1952]], "relaxed_in": "r²SCAN", "starting_structure": "a calculated one from the Open Quantum Materials Database"}, "values": {"sites": {"La1": {"Vzz_1e21_V_per_m2": 2.85, "asymmetry": 0.36, "Vzz_axis": "along c", "isotope": "139La", "quadrupole_coupling_size_MHz": 14.2, "highest_NQR_line_MHz": 3.0}, "La2": {"Vzz_1e21_V_per_m2": -3.2, "asymmetry": 0.82, "Vzz_axis": "along a", "isotope": "139La", "quadrupole_coupling_size_MHz": 16.0, "highest_NQR_line_MHz": 3.17}, "Ag": {"Vzz_1e21_V_per_m2": 12.8, "asymmetry": 0.17}, "Zn": {"Vzz_1e21_V_per_m2": -3.05, "asymmetry": 0.19, "isotope": "67Zn", "quadrupole_coupling_size_MHz": 9.01, "highest_NQR_line_MHz": 2.68}, "Si1": {"Vzz_1e21_V_per_m2": 1.69, "asymmetry": 0.2}, "Si2": {"Vzz_1e21_V_per_m2": -0.39, "asymmetry": 0.24}}}, "ground_state": {"method": "r²SCAN", "program": "dft", "energy_above_hull_meV_per_atom": 46, "magnetic_order": "none"}, "notes_on_the_results": {"notes": ["At Ag, Zn, Si1 and Si2, a coarser mesh of k-points may change the gradient by up to a quarter, or by 0.04 × 10²¹ V/m² where it is small.", "Where the asymmetry is near 1, Vzz's sign and axis say little."]}, "run_times": {"this_property": ["r²SCAN single point with electric field gradients (11 atoms, 880 k-points): 41 s on 16 vCPUs (Intel Xeon).", "r²SCAN single point with electric field gradients (11 atoms, 400 k-points): 55 s on 4 vCPUs (Intel Xeon).", "Together these used 15 vCPU-minutes."]}}